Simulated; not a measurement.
{"fragment": "NH2", "formula": "H2N", "face": "IrSi(011)", "about": "Part of a network of reactions for the thermal atomic layer deposition of IrSi on itself. The slab was cut from the crystal at rev-vdW-DF2's lattice (a = 5.556, b = 3.295, c = 6.265 Å), and is 7.4 Å thick, with its lowest 50% of atoms held and Si outermost. In rev-vdW-DF2 it had the lowest surface energy, by only 1 to 3%, of 38 endings of 9 low-index faces that aren't polar, each in its smallest cell, at chemical potentials midway between those of the film's equilibria with its two neighbouring solids. In rev-vdW-DF2's tests of this slab with Cl, CO and an adatom, a finer k-mesh than the energies' moved an energy of adsorption by up to 0.03 eV (1.6%), and more held layers by 0.07 eV (4.1%), where the percentages are of those energies' mean size.", "method": "Plane-wave PAW DFT. rev-vdW-DF2 made the structures and vibrations, from starts that learned potentials proposed, and r²SCAN+rVV10, optB88-vdW and RPBE are single points on those structures. optB88-vdW is close kin to rev-vdW-DF2, so their agreement shows little, and RPBE has no dispersion, so it binds large fragments too weakly. A star marks what is adsorbed. Each fragment is alone in its cell on a clean face, where a film that grows is crowded and rough. Energies are electronic, with no zero-point energy unless they say so. The slab is Ir48Si48, with its lowest 48 atoms held, in a cell of 1.57 nm² by 22.5 Å, with a dipole correction. Its k-mesh is 2×2 shifted for structures and 2×2 shifted for energies, which are extrapolated from a Gaussian smearing of 0.2 eV. Each energy had a search for lower electronic states. rev-vdW-DF2's also tested for a magnet, and the other methods have spin only where it found one. Free molecules and solids were relaxed in rev-vdW-DF2 too, in cells and meshes of their own, and each method has one cutoff for them and the slab. Atoms count as bonded within 1.22 times the sum of their covalent radii plus 0.1 Å, and hollows of different stacking aren't told apart. Wavenumbers are with the slab held still, so by the reduced mass the stretch of a bond to one of its atoms is too low, by up to about half where that atom is much the lighter.", "search": "The learned potential PET-MAD relaxed 32 starts, which were made by docking it at random sites. It then tried 16 changes to the lowest. Another learned potential relaxed 96 more starts. DFT relaxed 2 of the proposed structures.", "known_errors": ["Against 9 binding energies of H, O and small molecules on Ru, Rh and Ir, derived from measurements, the mean absolute error was 0.33 eV (29% of the mean size) in rev-vdW-DF2, 0.49 (43%) in r²SCAN+rVV10, 0.33 (29%) in optB88-vdW and 0.29 (25%) in RPBE. In rev-vdW-DF2, all of them were too strong. RPBE's error is mostly that of NH₃ and two alkanes, which it binds too weakly or not at all. In rev-vdW-DF2, 7 differences between them of over 0.2 eV (0.61 on average) were 25% off, and 100% had the right sign. So rev-vdW-DF2 missed our pass mark (0.2 eV and 25%, with differences under 50% off and 85% right in sign). Trends between faces are barely tested. No measured case had a halogen, a precursor or a large ligand, or was on Mo or a compound.", "A random 75 early fragments were searched again, about three times as hard and from another seed. In rev-vdW-DF2 that found a state over 0.1 eV lower (3% of a mean formation energy) in 6 of them, by at most 0.8 eV. The larger ones among them had had about 50 to 65 starts on PET-MAD, where later ones have 112."], "formation_energy_eV": {"reaction": "NH3(g) → NH2* + 0.5 H2(g)", "rev-vdW-DF2": -0.93, "r²SCAN+rVV10": -1.07, "optB88-vdW": -0.95, "RPBE": -0.58, "range": "0.49 eV, 56% of their mean size (0.14 eV without RPBE)", "signs": "agree"}, "in_rev-vdW-DF2": {"bonded": "N to 1 Si", "bonds_to_the_slab_Å": {"N1–Si(s)": [1.72]}, "own_bonds_Å": {"N1–H2": 1.02, "N1–H3": 1.02}, "bader_charge_e": -0.71, "bader_charges_e": {"N1": -1.48, "H2": 0.38, "H3": 0.38}, "work_function_eV": {"clean": 4.95, "with_it": 4.72}, "largest_move_of_a_slab_atom_Å": 0.22, "poses_and_their_eV_above_it_on_the_structures_mesh": [["N to 1 Si", 0.0], ["N to 1 Ir and 1 Si", 0.31]], "structure_Å": "N1 0.00 0.00 1.92; H2 -0.29 -0.78 2.51; H3 0.57 0.68 2.42; Si(s) -0.16 0.00 0.22"}, "run_times": ["a search for a fragment's poses with the learned potential PET-MAD (99 atoms): 374 s on 16 vCPUs (Intel Xeon).", "relaxations with a learned potential, and not DFT (99 atoms): 12 s on one shared H100.", "rev-vdW-DF2 relaxation of a slab, 3 runs (96 to 99 atoms): 55 to 297 s each on 16 vCPUs (AMD EPYC, Intel Xeon).", "rev-vdW-DF2 single point on a slab, with a search for lower electronic states, 3 runs (96 to 99 atoms): 24 to 783 s each on 16 vCPUs (AMD EPYC, Intel Xeon).", "r²SCAN+rVV10 single point on a slab, with a search for lower electronic states, 2 runs (96 to 99 atoms): 126 to 149 s each on 16 vCPUs (AMD EPYC).", "optB88-vdW single point on a slab, with a search for lower electronic states, 2 runs (96 to 99 atoms): 24 to 150 s each on 16 vCPUs (AMD EPYC, Intel Xeon).", "RPBE single point on a slab, with a search for lower electronic states, 2 runs (96 to 99 atoms): 22 to 110 s each on 16 vCPUs (AMD EPYC, Intel Xeon).", "rev-vdW-DF2 force constants of an adsorbate by finite differences in the DFT code (99 atoms): 1,196 s on 16 vCPUs (Intel Xeon)."]}